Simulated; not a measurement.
{"title": "A matched pair for the selective deposition of Mo: MoO₂Cl₂, with aniline as the inhibitor, on O-covered Ru and on HfO₂", "precursor": "MoO₂Cl₂ [dichlorodioxomolybdenum]", "inhibitor": "aniline", "co-reactant": "H₂ [hydrogen]", "series": ["Selective deposition: MoO₂Cl₂ [dichlorodioxomolybdenum], after aniline, on two surfaces. The first is each member in turn, and the second is amorphous HfO₂ with 6.7 OH per nm²"], "method": "Plane-wave PAW DFT, on periodic slabs. Learned potentials quenched any glass and proposed the poses and paths, and r²SCAN+rVV10 refined the lowest, so it gives the structures, bond lengths and charges. The other functionals' energies are single points on those structures, with hybrids only where the slab has a gap. A lower pose or path may exist, and only a few sorts of first reaction were searched. On a layer those were up to three sorts at what is left of the surface, and one attack on the inhibitor.", "known_errors": "Such calculations failed our test of whether they predict a measured selectivity. A kinetic rule, which we fixed beforehand, turned their energies into a call of growth on one surface, on the other, or with no selectivity. It was right for 22 of 50 published cases (44%), where always saying “no selectivity” is right for 25. Of the 25 selective cases it got 6 and had 3 backwards, and it called 9 of the other 25 selective. Where all the functionals agreed it was right for 19 of 38. On 24 further cases it got 11, as does that same guess. This tests the slabs, the energies and that rule together, and says nothing of any one energy's accuracy. The simpler comparisons of rates that are given here weren't tested themselves, and neither they nor the methods' agreement should be read as a forecast of whether or where a film grows. Each surface is one small, ideal patch, which is taken to stay as it is. A rate is that of the most reactive site that was found, however scarce, so a face with few such sites can seem as reactive as one with many. Steps, grain boundaries, dirt, later reactions, the precursor's decomposition in the gas and the growth of nuclei are left out, so a ratio of first steps' rates isn't a film's selectivity. This method's transition states missed our check against measurements: r²SCAN+rVV10 put 18 of 19, mostly of small molecules on silicon and metals, lower against the gas than experiments do, and was off by 0.38 eV on average (76% of their mean size, or 3.7 decades in a rate at 250 °C), and rev-vdW-DF2 by 0.30 eV (59%). A second check judged r²SCAN+rVV10's mean errors by pass marks that we fixed beforehand. Its measurements are mostly of small molecules, and its desorptions mostly of weakly bound ones, near 200 K. The 55 free-energy barriers to desorption from metals were 22% off, mostly too high, which passes, but is no better than guessing one value for all (rev-vdW-DF2 was 30% off, mostly too low, and misses). Without Au and Ag r²SCAN+rVV10's error is 32%, which would miss. The 31 on bare oxides and graphite were 18% off, which passes (rev-vdW-DF2 was 29% off, and misses). The 20 prefactors of desorption were 1.5 decades off, mostly too high, which only just passes, but is no better than guessing one value for all. The 16 free-energy barriers to a first reaction on metals were 26% off, mostly too low, which misses (rev-vdW-DF2 was 26% off, mostly too low, and misses). The 14 free-energy barriers to a layer's decomposition on metals were 51% off, mostly too high, which misses, and is no better than guessing one value for all (rev-vdW-DF2 was 50% off, and misses). The worst was four times too high, in a perfect layer that left its fragments no free site, and 3 more layers gave no value. The 10 chances that a precursor reacts at a collision were 4.2 decades off, too high in 8, which misses, and is no better than guessing one value for all (rev-vdW-DF2 was 4.0 decades off, too high in 8, and misses). About half of those references are our estimates from the dose that saturates a face, whereas the calculation is for its best site. The 12 chances that H₂ or CH₄ reacts at a collision with a metal were 1.6 decades off, too high in 12, which passes (rev-vdW-DF2 was 1.0 decades off, too high in 10, and passes). The 43 full layers' densities were 27% off, which misses. On metals the outcome was right for 42 of 43 molecules that react on heating, and 18 of 27 that leave whole, which misses. Another 5 of its slowest cases hadn't ended. No rate was checked for a precursor of Mo, Ru or Hf, on a native oxide, or for any precursor on a layer.", "definitions": "Energies are electronic ones, in eV, with no zero-point term. A binding energy, a top and a reaction energy count from the surface and the molecule apart, and are negative where they lie lower. A reaction's top is its highest saddle, or what stands in for one, and its products may lie higher still. Its barrier is that top above the whole molecule's bound state, as it's given. No barrier was searched between that state and the gas or a path's start, so the desorption barrier is taken as the binding's size. A reaction's values are those of the site where its path was followed, and its product may lie lower at another. A table of the fastest reaction's rates takes each method's own fastest at each temperature. But on a layer each reaction's way in from the gas was followed too, and gives the top where it's the harder step. A layer's loss counts from the intact layer, with any co-reactant apart. It's that of one of the better-held molecules, so a weaker one may go sooner, and the last ones later. A method that has no value for it is given r²SCAN+rVV10's in the fates. Those and the uptakes are a freshly dosed layer's, before any co-reactant. A star marks what is bound to the surface, and ·H a molecule or ligand that has taken up a hydrogen.", "rates": {"about": "Rates are by transition-state theory, from each named method's energies on r²SCAN+rVV10's structures, with a value for each temperature. The spread is the range of the methods' logarithms. rev-vdW-DF2 and optB88-vdW are close kin, so their agreement shows little. Gases are ideal, with their translation, rigid rotation, symmetry number and spin. Calculated vibrations are r²SCAN+rVV10's harmonic ones, of the whole molecule and of the surface's light atoms that it engages. A small imaginary one counts as real, and any under 50 cm⁻¹ is raised to that. Vibrations from the clean face are r²SCAN+rVV10's harmonic ones for the same sort of state without the inhibitor, so they leave out any entropy that crowding takes. Estimated vibrations come from a rule of ours, which turns a gas's rigid motions into soft vibrations and is fitted to calculated ones, so their prefactors are only typical ones. On 919 calculated states, most of them outside that fit, it misses the free energy's thermal part by 12% on average (about 13-fold in a rate at 280 °C), and by far more with bulky ligands, so it's shifted to match a like calculated state where there is one. Every site is taken to cover 0.2 nm², to match the calculated one, to ignore its neighbours and to trap each molecule that strikes it while it's empty. Desorption follows from that by detailed balance. “At once” marks a constant over kT/h, about 10¹³ s⁻¹, where this theory fails and no spread is given. A reaction's rate is how fast an unreacted site is converted for good, if that were its only reaction. A product can fall back until its by-product leaves, or until a further step uses it up, which is assumed to take a second. Only the time that a site spends unreacted is counted, so a rate can exceed that step's. A reaction with no barrier, whose product lies below the bound molecule, is taken straight from the gas, with no wait as that molecule, so its rate is an upper limit. A layer's group that leaves as a molecule counts as lost only once it's in the gas. An H atom that splits off an arriving molecule on a metal is assumed not to return. The rate includes the wait for a molecule, so it can't exceed the collisions, and methods that all reach that limit may still differ on the barrier. Tunnelling, other conformers and a weakly bound molecule's free gliding are left out, so the spread isn't the whole error. These are single steps on an ideal face, and not rates of growth.", "celsius": [250, 400, 550], "pressures_Pa": {"precursor": 10, "inhibitor": 100, "co-reactant": 100}}, "surfaces": {"O-covered Ru": {"is": "Ru(0001), with a quarter layer of O in hcp hollows (2×2)", "work_function_eV": {"r²SCAN+rVV10": 5.29}}, "HfO₂": {"is": "amorphous HfO₂ with 6.7 OH per nm²", "note": "This is one patch of 1.2 nm² of one glass, whose sites differ from each other and from other patches'.", "slab's_band_edges_from_the_vacuum_eV": {"r²SCAN+rVV10": {"highest_filled": -5.69, "lowest_empty": -1.4}, "HSE06-D3(BJ)": {"highest_filled": -6.39, "lowest_empty": -1.07}}}}, "precursor_on_the_clean_surfaces": {"O-covered Ru": {"cell": "1.01 nm², 68 atoms before the gas, 3×3 k-points and 540 eV", "whole_molecule": {"held_by": "1 bond between its Mo and the face's O, 1 bond between its Mo and the face's Ru, 2 bonds between its Cl and the face's Ru and 2 bonds between its O and the face's Ru", "shortest_distances_Å": {"its Mo to the face's O": 2.01, "its Mo to the face's Ru": 2.77, "its Cl to the face's Ru": 2.43}, "its_most_stretched_bond": "Mo–O, by 14%", "bader_charge_of_the_bound_molecule_e": -0.5, "binding_energy_eV": {"r²SCAN+rVV10": -2.5, "rev-vdW-DF2": -1.97, "optB88-vdW": -2.01, "spread": "0.53 eV (21%)"}, "vibrations": "calculated", "desorption": {"log10_prefactor_per_second_at_400_C": 17.5, "log10_rate_constant_per_second": {"r²SCAN+rVV10": [-5.5, -0.3, 2.9], "rev-vdW-DF2": [-0.4, 3.7, 6.2], "optB88-vdW": [-0.7, 3.4, 5.9], "spread": [5.1, 4.0, 3.3]}}}, "fastest_reaction_by_r²SCAN+rVV10_at_400_C": {"equation": "MoO₂Cl₂ → MoO₂Cl* + Cl*", "doubts": ["Some of these results are doubtful; see the notes after them."], "sort": "scission of its Mo–Cl bond", "bader_charge_of_the_gas's_atoms_at_its_end_e": -0.31, "reaction_energy_eV": {"r²SCAN+rVV10": -3.06, "rev-vdW-DF2": -2.6, "optB88-vdW": -2.61, "spread": "0.46 eV (15%)"}, "vibrations": "calculated", "notes_on_the_results": {"doubts": ["No barrier was found on the path to its product, so its rate is an upper limit.", "Its reaction energy is that of a lower form of the product, to which no way was calculated."]}}, "other_reactions": [{"equation": "MoO₂Cl₂ → MoOCl₂* + O*", "doubts": ["Some of these results are doubtful; see the notes after them."], "r²SCAN+rVV10": {"reaction_energy_eV": -1.99}, "notes_on_the_results": {"doubts": ["At 400 °C its product mostly falls back.", "One of its bonds parts where no saddle was located, so its saddle is that of another stage."]}}]}, "HfO₂": {"cell": "1.19 nm², 105 atoms before the gas, 1×1 k-points and 540 eV", "doubts": ["Some of these results are doubtful; see the notes after them."], "whole_molecule": {"held_by": "2 bonds between its Mo and the face's O, 1 bond between its O and the face's Hf, 1 hydrogen bond between its Cl and the face's H and 1 hydrogen bond between its O and the face's H", "shortest_distances_Å": {"its Mo to the face's O": 2.07, "its O to the face's Hf": 2.21, "its Cl to the face's H": 2.14}, "its_most_stretched_bond": "Mo–Cl, by 9%", "bader_charge_of_the_bound_molecule_e": -0.22, "binding_energy_eV": {"r²SCAN+rVV10": -1.92, "rev-vdW-DF2": -1.5, "optB88-vdW": -1.7, "HSE06-D3(BJ)": -1.88, "ωB97M-V": -1.86, "spread": "0.42 eV (22%)"}, "vibrations": "calculated", "desorption": {"log10_prefactor_per_second_at_400_C": 18.1, "log10_rate_constant_per_second": {"r²SCAN+rVV10": [0.8, 4.7, 7.1], "rev-vdW-DF2": [4.8, 7.8, 9.7], "optB88-vdW": [3.0, 6.4, 8.5], "HSE06-D3(BJ)": [5.0, 7.4], "ωB97M-V": [1.4, 5.1, 7.5]}}}, "fastest_reaction_by_r²SCAN+rVV10_at_400_C": {"equation": "O–H* + MoO₂Cl₂ → O–MoO₂Cl* + HCl", "doubts": ["Some of these results are doubtful; see the notes after them."], "sort": "exchange of its Cl with the face's O–H", "lengths_at_its_top_Å": {"O–H, parting": 1.37, "H–Cl, forming": 1.44, "Mo–O, forming": 1.89}, "reaction_energy_with_the_by_product_in_the_gas_eV": {"r²SCAN+rVV10": -1.02, "rev-vdW-DF2": -0.77, "optB88-vdW": -0.89, "HSE06-D3(BJ)": -1.1, "ωB97M-V": -1.01, "spread": "0.33 eV (32%)"}, "the_same_with_the_product_settled_to_a_lower_form_which_the_rates_do_not_use_eV": {"r²SCAN+rVV10": -1.22, "rev-vdW-DF2": -0.93, "optB88-vdW": -1.05, "HSE06-D3(BJ)": -1.31, "ωB97M-V": -1.21, "spread": "0.38 eV (31%)"}, "desorption_barrier_of_the_by_product_eV": {"r²SCAN+rVV10": 0.36, "rev-vdW-DF2": 0.33, "optB88-vdW": 0.36, "HSE06-D3(BJ)": 0.38, "ωB97M-V": 0.28, "spread": "0.10 eV (28%)"}, "vibrations": "calculated", "log10_prefactor_per_second_at_400_C": 12.4, "notes_on_the_results": {"doubts": ["An approximate top stands in for its transition state, so its rate is rough.", "Its top is a saddle that a separate search of ours found, and wasn't converged again here."]}}, "other_reactions": [{"equation": "MoO₂Cl₂ → MoO₂Cl* + Cl*", "doubts": ["Some of these results are doubtful; see the notes after them."], "r²SCAN+rVV10": {"reaction_energy_eV": -1.87}, "notes_on_the_results": {"doubts": ["At 400 °C its product mostly falls back.", "One of its bonds parts where no saddle was located, so its saddle is that of another stage.", "Its saddle is very loose, or another motion's."]}}, {"equation": "O–H* + MoO₂Cl₂ → O–MoOCl₂(OH)*", "doubts": ["Some of these results are doubtful; see the notes after them."], "r²SCAN+rVV10": {"reaction_energy_eV": -1.96}, "notes_on_the_results": {"doubts": ["At 400 °C its product mostly falls back.", "Its reaction energy is that of a lower form of the product, to which no way was calculated."]}}], "notes_on_the_results": {"doubts": ["D3's coefficients for Mo switch near these structures, by a step of about 0.09 eV for each such atom, so HSE06-D3(BJ)'s values are less sure."]}}}, "inhibitor_on_the_clean_surfaces": {"O-covered Ru": {"cell": "1.01 nm², 68 atoms before the gas, 3×3 k-points and 540 eV", "whole_molecule": {"held_by": "1 bond between its N and the face's Ru", "shortest_distances_Å": {"its N to the face's Ru": 2.24}, "bader_charge_of_the_bound_molecule_e": 0.17, "binding_energy_eV": {"r²SCAN+rVV10": -1.77, "rev-vdW-DF2": -1.55, "optB88-vdW": -1.64, "spread": "0.22 eV (12%)"}, "vibrations": "calculated", "desorption": {"log10_prefactor_per_second_at_400_C": 17.7, "log10_rate_constant_per_second": {"r²SCAN+rVV10": [2.0, 5.5, 7.7], "rev-vdW-DF2": [4.2, 7.2, 9.1], "optB88-vdW": [3.2, 6.5, 8.5], "spread": [2.2, 1.7, 1.4]}}}, "fastest_reaction_by_r²SCAN+rVV10_at_400_C": {"equation": "aniline → NHPh* + H*, by N–H scission, with the H going to the face's O", "doubts": ["Some of these results are doubtful; see the notes after them."], "sort": "scission of its N–H bond at the face's O", "lengths_at_its_top_Å": {"N–H, parting": 3.76, "H–O, forming": 0.96}, "bader_charge_of_the_gas's_atoms_at_its_end_e": 0.28, "reaction_energy_eV": {"r²SCAN+rVV10": -1.05, "rev-vdW-DF2": -0.84, "optB88-vdW": -0.83, "spread": "0.22 eV (21%)"}, "vibrations": "calculated and estimated", "log10_prefactor_per_second_at_400_C": 12.7, "notes_on_the_results": {"doubts": ["By r²SCAN+rVV10 at 400 °C its H could return within a second, so its rate holds only if that H is carried off.", "Its saddle is very loose, or another motion's."]}}, "other_reactions": [{"equation": "aniline → C₆H₆N* + H*, by C–H scission, on the face's metal atoms", "doubts": ["Some of these results are doubtful; see the notes after them."], "r²SCAN+rVV10": {"reaction_energy_eV": -1.18}, "notes_on_the_results": {"doubts": ["Its reaction energy is that of a lower form of the product, to which no way was calculated."]}}, {"equation": "aniline → C₆H₇N*, with new covalent bonds", "doubts": ["Some of these results are doubtful; see the notes after them."], "r²SCAN+rVV10": {"reaction_energy_eV": -1.77}, "notes_on_the_results": {"doubts": ["At 400 °C its product mostly falls back.", "Its reaction energy is that of a lower form of the product, to which no way was calculated."]}}, {"equation": "aniline → NHPh* + H*, by N–H scission, on the face's metal atoms", "r²SCAN+rVV10": {"reaction_energy_eV": -1.06}}]}, "HfO₂": {"cell": "1.19 nm², 105 atoms before the gas, 1×1 k-points and 540 eV", "whole_molecule": {"held_by": "1 bond between its N and the face's Hf and 1 hydrogen bond between its H and the face's O", "shortest_distances_Å": {"its N to the face's Hf": 2.45, "its H to the face's O": 1.93}, "bader_charge_of_the_bound_molecule_e": 0.05, "binding_energy_eV": {"r²SCAN+rVV10": -1.4, "rev-vdW-DF2": -1.18, "optB88-vdW": -1.42, "HSE06-D3(BJ)": -1.54, "ωB97M-V": -1.5, "spread": "0.36 eV (26%)"}, "vibrations": "calculated", "desorption": {"log10_prefactor_per_second_at_400_C": 18.1, "log10_rate_constant_per_second": {"r²SCAN+rVV10": [6.0, 8.7, 10.4], "rev-vdW-DF2": [8.1, 10.3, 11.7], "optB88-vdW": [5.8, 8.6, 10.3], "HSE06-D3(BJ)": [4.7, 7.7, 9.6], "ωB97M-V": [5.1, 8.0, 9.8], "spread": [3.4, 2.6, 2.1]}}}, "fastest_reaction_by_r²SCAN+rVV10_at_400_C": {"equation": "OH* + aniline → NHPh* + H₂O", "sort": "condensation of its N–H with the face's O–H group", "lengths_at_its_top_Å": {"N–H, parting": 1.44, "H–O, forming": 1.11, "Hf–N, forming": 2.28}, "reaction_energy_with_the_by_product_in_the_gas_eV": {"r²SCAN+rVV10": 0.28, "rev-vdW-DF2": 0.39, "optB88-vdW": 0.29, "HSE06-D3(BJ)": 0.1, "ωB97M-V": 0.25, "spread": "0.29 eV (104%)"}, "desorption_barrier_of_the_by_product_eV": {"r²SCAN+rVV10": 0.63, "rev-vdW-DF2": 0.58, "optB88-vdW": 0.65, "HSE06-D3(BJ)": 0.58, "ωB97M-V": 0.6, "spread": "0.07 eV (11%)"}, "vibrations": "calculated", "log10_prefactor_per_second_at_400_C": 13.3}, "other_reactions": [{"equation": "aniline → aniline*, which only swaps a proton with the face", "doubts": ["Some of these results are doubtful; see the notes after them."], "r²SCAN+rVV10": {"reaction_energy_eV": -1.37}, "notes_on_the_results": {"doubts": ["At 400 °C its product mostly falls back.", "Its saddle is very loose, or another motion's.", "Bonds other than its own changed too, and the energies include that.", "Its product is the whole molecule again, so its energy is no scission's, and its rate is only that of the swap."]}}]}}, "inhibitor_layers": {"O-covered Ru": {"form": "a layer of C₆H₆N from aniline, held by N–Ru and C–Ru bonds (aniline → C₆H₆N* + ½ H₂)", "molecules_in_the_cell": 7, "molecules_per_nm2": 4.0, "height_Å": 4.9, "bonds_to_the_face": {"N–Ru": {"for_each_molecule": 2.0, "mean_Å": 2.13}, "C–Ru": {"for_each_molecule": 0.6, "mean_Å": 2.5}}, "share_of_the_face_hidden_from_above": 0.94, "widest_opening_from_above_Å": 1.1, "widest_opening_with_one_missing_Å": 4.4, "energy_of_adding_the_first_eV": {"r²SCAN+rVV10": -1.16, "rev-vdW-DF2": -0.96, "optB88-vdW": -0.98, "spread": "0.20 eV (17%)"}}, "HfO₂": {"form": "a layer of C₆H₆N from aniline, held by N–Hf bonds, in place of some of the face's OH (aniline + OH* → C₆H₆N* + H₂O)", "molecules_in_the_cell": 5, "molecules_per_nm2": 4.2, "height_Å": 4.2, "bonds_to_the_face": {"N–Hf": {"for_each_molecule": 1.6, "mean_Å": 2.26}}, "share_of_the_face_hidden_from_above": 0.95, "widest_opening_from_above_Å": 1.2, "widest_opening_with_one_missing_Å": 2.3, "face's_protons_left_in_the_cell": {"O–H": 3}, "energy_of_adding_the_first_eV": {"r²SCAN+rVV10": 0.23, "rev-vdW-DF2": 0.34, "optB88-vdW": 0.24, "HSE06-D3(BJ)": 0.04, "ωB97M-V": 0.19, "spread": "0.30 eV (130%)"}, "loss_by_heat": {"equation": "C₆H₆N* + H* → aniline", "doubts": ["Some of these results are doubtful; see the notes after them."], "reaction_energy_with_the_by_product_in_the_gas_eV": {"r²SCAN+rVV10": 1.11, "rev-vdW-DF2": 0.84, "optB88-vdW": 1.06, "HSE06-D3(BJ)": 1.26, "ωB97M-V": 1.13, "spread": "0.42 eV (38%)"}, "vibrations": "calculated and estimated", "log10_rate_per_molecule_per_second": {"r²SCAN+rVV10": [4.8, 7.6, 9.0], "rev-vdW-DF2": [6.7, 8.4, 9.4], "optB88-vdW": [4.2, 7.2, 9.0], "HSE06-D3(BJ)": [3.6, 6.8, 8.6], "ωB97M-V": [3.7, 6.9, 8.7], "spread": [3.1, 1.6, 0.8]}, "notes_on_the_results": {"doubts": ["A stretch of its way has no located saddle, and a higher one may lie there.", "Its top has no imaginary vibration among the atoms that were moved, so it's very flat, or needs more of the face to move.", "The layer is crowded, in that its weakest molecule gains 0.5 eV less than a lone one in r²SCAN+rVV10. Any one molecule's loss can relieve that, so a fast loss may only thin the layer."]}}, "loss_by_H₂": {"equation": "C₆H₆N* + H₂ → aniline + H*", "doubts": ["Some of these results are doubtful; see the notes after them."], "reaction_energy_with_the_by_product_in_the_gas_eV": {"r²SCAN+rVV10": 1.56, "rev-vdW-DF2": 1.39, "optB88-vdW": 1.67, "HSE06-D3(BJ)": 1.59, "ωB97M-V": 1.56, "spread": "0.28 eV (18%)"}, "vibrations": "calculated", "log10_rate_per_molecule_per_second": {"r²SCAN+rVV10": [-6.9, -4.4, -3.0], "rev-vdW-DF2": [-6.7, -4.5, -3.0], "optB88-vdW": [-7.7, -4.7, -3.2], "HSE06-D3(BJ)": [-6.9, -4.2, -2.8], "ωB97M-V": [-7.1, -4.7, -3.2], "spread": [1.0, 0.5, 0.4]}, "notes_on_the_results": {"doubts": ["A path with a saddle 0.15 eV lower was passed over, for its poorer product or its other stages.", "The layer is crowded, in that its weakest molecule gains 0.5 eV less than a lone one in r²SCAN+rVV10. Any one molecule's loss can relieve that, so a fast loss may only thin the layer."]}}, "notes_on_the_results": {"doubts": ["At 200 °C, with the inhibitor at 100 Pa and what it gives off at 0.1 Pa, this layer's free energy is about 1.2 eV a cell above that of the clean face, by r²SCAN+rVV10 and a lone molecule's thermal terms. So it would fill only with more of the inhibitor, or less of that gas."]}}}, "precursor_on_a_full_layer": {"O-covered Ru": {"cell": "1.76 nm², with 210 atoms in the slab and its layer, 2×2 k-points and a cutoff of 540 eV", "not_searched": ["The clean face's reaction MoO₂Cl₂ → MoOCl₂* + O* wasn't searched here."], "whole_molecule": {"held_by": "no bond or hydrogen bond, going by distances", "shortest_distances_Å": {"its Mo to an inhibitor's H": 2.99}, "height_of_its_Mo_above_the_undisturbed_layer's_highest_heavy_atom_Å": 0.6, "bader_charge_of_the_bound_molecule_e": -0.35, "binding_energy_eV": {"r²SCAN+rVV10": -0.73, "rev-vdW-DF2": -0.57, "optB88-vdW": -0.77, "spread": "0.20 eV (27%)"}, "vibrations": "estimated", "desorption": {"log10_prefactor_per_second_at_400_C": 16.4, "log10_rate_constant_per_second": {"r²SCAN+rVV10": [10.8, 12.1, 12.9], "rev-vdW-DF2": [12.3, "at once", "at once"], "optB88-vdW": [10.4, 11.8, 12.6], "spread": [null, null]}}}}, "HfO₂": {"note": "These take the layer as given, though r²SCAN+rVV10 doesn't show it to stay at 250 or 400 or 550 °C.", "cell": "1.19 nm², with 160 atoms in the slab and its layer, 1×1 k-points and a cutoff of 540 eV", "doubts": ["Some of these results are doubtful; see the notes after them."], "not_searched": ["The clean face's reaction O–H* + MoO₂Cl₂ → O–MoOCl₂(OH)* wasn't searched here."], "whole_molecule": {"held_by": "hydrogen bonding of its O to an inhibitor's H", "shortest_distances_Å": {"its O to an inhibitor's H": 2.2}, "height_of_its_Mo_above_the_undisturbed_layer's_highest_heavy_atom_Å": -0.7, "bader_charge_of_the_bound_molecule_e": -0.09, "binding_energy_eV": {"r²SCAN+rVV10": -0.51, "rev-vdW-DF2": -0.35, "optB88-vdW": -0.58, "HSE06-D3(BJ)": -0.58, "spread": "0.23 eV (45%)"}, "vibrations": "estimated", "desorption": {"log10_rate_constant_per_second": {"r²SCAN+rVV10": [12.8, "at once", "at once"], "rev-vdW-DF2": ["at once", "at once", "at once"], "optB88-vdW": [12.2, "at once", "at once"], "HSE06-D3(BJ)": [12.2, "at once", "at once"]}}}, "fastest_reaction_by_r²SCAN+rVV10_at_400_C": {"doubts": ["Some of these results are doubtful; see the notes after them."], "sort": "exchange of its Cl with the face's O–H", "lengths_at_its_top_Å": {"O–H, parting": 1.41, "H–Cl, forming": 1.42, "Mo–O, forming": 1.82}, "reaction_energy_with_the_by_product_in_the_gas_eV": {"r²SCAN+rVV10": 0.06, "rev-vdW-DF2": 0.25, "optB88-vdW": 0.05, "HSE06-D3(BJ)": 0.14, "spread": "0.20 eV"}, "vibrations": "calculated and from the clean face and estimated", "log10_prefactor_per_second_at_400_C": 10.7, "notes_on_the_results": {"doubts": ["Its saddle wasn't followed down to the reactants and the products.", "In the learned potential its products didn't keep the equation's bonds while they lay together on the surface, so only their energy apart is given.", "Other bonds changed too, or an inhibitor was pushed up, and the energies include that."]}}, "other_reactions": [{"doubts": ["Some of these results are doubtful; see the notes after them."], "notes_on_the_results": {"doubts": ["At 400 °C its product mostly falls back.", "Its saddle wasn't followed down to the reactants and the products."]}}, {"doubts": ["Some of these results are doubtful; see the notes after them."], "r²SCAN+rVV10": {"reaction_energy_with_the_by_product_in_the_gas_eV": -0.16}, "notes_on_the_results": {"doubts": ["Its saddle wasn't followed down to the reactants and the products.", "Its saddle is so flat that the precursor's and the reacting atoms' vibrations show no unstable mode, so it may be only a shoulder.", "Other bonds changed too, or an inhibitor was pushed up, and the energies include that."]}}], "notes_on_the_results": {"doubts": ["D3's coefficients for Mo switch near these structures, by a step of about 0.15 eV for each such atom, so HSE06-D3(BJ)'s values are less sure."]}}}, "precursor_on_a_layer_with_one_molecule_missing": {"O-covered Ru": {"cell": "1.76 nm², with 197 atoms in the slab and its layer, 2×2 k-points and a cutoff of 540 eV", "not_searched": ["No further reaction was searched, since in the learned potential the precursor reacts freely with the face itself."], "whole_molecule": {"held_by": "bonding of its Mo to the face's O, bonding of its Mo to the face's Ru and bonding of its O to the face's Ru", "shortest_distances_Å": {"its Mo to the face's Ru": 2.69, "its Mo to the face's O": 2.07}, "height_of_its_Mo_above_the_undisturbed_layer's_highest_heavy_atom_Å": -3.3, "bader_charge_of_the_bound_molecule_e": -0.83, "binding_energy_eV": {"r²SCAN+rVV10": -2.09, "rev-vdW-DF2": -1.62, "optB88-vdW": -1.74, "spread": "0.47 eV (22%)"}, "vibrations": "estimated", "desorption": {"log10_prefactor_per_second_at_400_C": 17.2, "log10_rate_constant_per_second": {"r²SCAN+rVV10": [-1.7, 2.5, 5.2], "rev-vdW-DF2": [2.8, 6.1, 8.1], "optB88-vdW": [1.7, 5.2, 7.3], "spread": [4.5, 3.6, 2.9]}}}, "fastest_reaction_by_r²SCAN+rVV10_at_400_C": {"equation": "MoO₂Cl₂ → MoO₂Cl* + Cl*", "doubts": ["Some of these results are doubtful; see the notes after them."], "sort": "scission of its Mo–Cl bond", "reaction_energy_eV": {"r²SCAN+rVV10": -2.88, "rev-vdW-DF2": -2.37, "optB88-vdW": -2.44, "spread": "0.51 eV (18%)"}, "vibrations": "from the clean face and estimated", "notes_on_the_results": {"doubts": ["No barrier was found on the path to its product, so its rate is an upper limit.", "That nothing hinders its way from the gas is the learned potential's finding alone."]}}, "other_reactions": [{"equation": "MoO₂Cl₂ → its products* (Mo–Cl parted)", "doubts": ["Some of these results are doubtful; see the notes after them."], "r²SCAN+rVV10": {"reaction_energy_eV": -2.02}, "notes_on_the_results": {"doubts": ["No barrier was found.", "At 400 °C its product mostly falls back.", "That nothing hinders its way from the gas is the learned potential's finding alone."]}}]}, "HfO₂": {"note": "These take the layer as given, though r²SCAN+rVV10 doesn't show it to stay at 250 or 400 or 550 °C.", "cell": "1.19 nm², with 149 atoms in the slab and its layer, 1×1 k-points and a cutoff of 540 eV", "doubts": ["Some of these results are doubtful; see the notes after them."], "not_searched": ["The clean face's reaction O–H* + MoO₂Cl₂ → O–MoOCl₂(OH)* wasn't searched here.", "The products of scission of its Mo–Cl bond were only the bound precursor, with a bridging ligand."], "whole_molecule": {"held_by": "bonding of its Mo to the face's O, bonding of its O to the face's Hf and bonding of its Cl to the face's Hf", "shortest_distances_Å": {"its Mo to the face's O": 2.04, "its O to the face's Hf": 2.38}, "height_of_its_Mo_above_the_undisturbed_layer's_highest_heavy_atom_Å": -4.0, "bader_charge_of_the_bound_molecule_e": -0.22, "binding_energy_eV": {"r²SCAN+rVV10": -1.29, "rev-vdW-DF2": -0.87, "optB88-vdW": -1.14, "HSE06-D3(BJ)": -1.29, "spread": "0.42 eV (33%)"}, "vibrations": "estimated", "desorption": {"log10_prefactor_per_second_at_400_C": 18.3, "log10_rate_constant_per_second": {"r²SCAN+rVV10": [6.0, 8.7, 10.5], "rev-vdW-DF2": [10.0, 11.9, 13.0], "optB88-vdW": [7.4, 9.8, 11.4], "HSE06-D3(BJ)": [6.0, 8.8, 10.5], "spread": [4.0, 3.2, 2.5]}}}, "fastest_reaction_by_r²SCAN+rVV10_at_400_C": {"doubts": ["Some of these results are doubtful; see the notes after them."], "sort": "exchange of its Cl with the face's O–H", "lengths_at_its_top_Å": {"O–H, parting": 1.4, "H–Cl, forming": 1.44, "Mo–O, forming": 1.89}, "reaction_energy_with_the_by_product_in_the_gas_eV": {"r²SCAN+rVV10": -0.41, "rev-vdW-DF2": -0.22, "optB88-vdW": -0.4, "HSE06-D3(BJ)": -0.64, "spread": "0.42 eV (102%)"}, "vibrations": "calculated and from the clean face and estimated", "log10_prefactor_per_second_at_400_C": 13.2, "notes_on_the_results": {"doubts": ["Its own way in had a hump, which isn't counted, since in the learned potential another pose gets to the face more easily. No path between the two was searched.", "In DFT its products didn't keep the equation's bonds while they lay together on the surface, so only their energy apart is given.", "Other bonds changed too, or an inhibitor was pushed up, and the energies include that."]}}, "notes_on_the_results": {"doubts": ["Other bonds changed too, or an inhibitor was pushed up, and the energies include that.", "D3's coefficients for Mo switch near these structures, by a step of about 0.14 eV for each such atom, so HSE06-D3(BJ)'s values are less sure."]}}}, "comparison": {"about": "These are calculated steps on ideal slabs, and no forecast of whether or where a film grows, even where the methods agree. A rule that we built on such steps called 22 of 50 published cases of selective deposition rightly (44%), where always saying “no selectivity” gets 25. What follows comes from the same states as the rates above. The precursor's uptake is how often an empty site gains it for at least a second. Where the bound molecule stays that long, every collision is assumed to count, less any that a calculated saddle before that state turns back. Otherwise it's the collisions times the chance of its likeliest reaction that leaves its central atom there. It has a range where a product can fall back or carry that atom off, or where the whole molecule, if it ignored its neighbours, would fill most sites but leaves within a second, as the further step that uses that state up takes a second or no time. Where r²SCAN+rVV10 has a by-product leave within that second, its calculated exit is the further step, and gives no range. By our own criterion the inhibitor stays where a lone molecule takes the layer's form within 100 s at 100 Pa, and then can't return to the gas within a second. A form that loses an H to a metal, or an acidic one to a bare metallic nitride's N or a metal's adsorbed O (whose hop to the metal is assumed), stays instead unless it's over 0.2 eV uphill in free energy, with that H adsorbed or gone as H₂ at 0.1 Pa, and always where we lack the H's energy. The layer is then taken to be complete, unless heat removes one of its molecules, or takes one over the top of a scission on a metal (other than a β hydrogen's), within a second, which may only thin it, and the precursor then has no rate. Nor has it where a form that wouldn't last crosses such a top, or loses one of two fragments other than H, sooner than it returns to the gas. Otherwise, where no form stays the surface is taken to be clean, though a few molecules may still break there, and where only another form does, whose layer wasn't calculated, the precursor has no rate. A layer is full by our own cut-off on what a further molecule gains, and a missing molecule's site is as it was before the inhibitor came. Further bonds, cross-links and reactions of a molecule's leftover ligands are left out, and only a few sorts of loss were searched. A form that has given off a by-product is assumed not to return, though on a hydroxylated oxide it might, by taking a neighbouring OH's proton.", "the_inhibitor's_fate": {"O-covered Ru": {"note": "These leave out its decomposition, which has no calculated rate.", "r²SCAN+rVV10": ["stays unless it decomposes", "stays unless it decomposes", "stays unless it decomposes"], "rev-vdW-DF2": ["stays unless it decomposes", "stays unless it decomposes", "has no known fate (its layer's energies and a lone molecule's disagree)"], "optB88-vdW": ["stays unless it decomposes", "stays unless it decomposes", "has no known fate (its layer's energies and a lone molecule's disagree)"]}, "HfO₂": {"r²SCAN+rVV10": ["thins or decomposes", "thins or decomposes", "thins or decomposes"], "rev-vdW-DF2": ["thins or decomposes", "thins or decomposes", "thins or decomposes"], "optB88-vdW": ["thins or decomposes", "thins or decomposes", "thins or decomposes"], "HSE06-D3(BJ)": ["thins or decomposes", "thins or decomposes", "thins or decomposes"], "ωB97M-V": ["thins or decomposes", "thins or decomposes", "thins or decomposes"]}}, "log10_of_the_precursor's_uptake_on_O-covered Ru_over_that_on_HfO₂": {"without the inhibitor": {"r²SCAN+rVV10": [0.0, 0.0, -0.1], "rev-vdW-DF2": [0.0, 0.0, "-1.9 to 0.1"], "optB88-vdW": [0.0, 0.0, "-1.9 to 0.0"], "spread": [0.0, 0.0, 1.8]}}, "at_400_C": {"the inhibitor": "By r²SCAN+rVV10, on O-covered Ru the inhibitor stays unless it decomposes, and on HfO₂ it thins or decomposes. On O-covered Ru the layer's form lasts only if the H that it loses is carried off. On O-covered Ru no rate is given for the layer's loss by heat or H₂. On HfO₂ heat removes a better-held molecule of the layer in very roughly 10^-8 s (C₆H₆N* + H* → aniline, +1.1 eV). What that leaves can differ from the calculated gap.", "without the inhibitor": "By r²SCAN+rVV10, on O-covered Ru the precursor binds by 2.5 eV and stays, and is assumed to be taken up at every collision, which is an upper limit, as any barrier on its way in is left out. On HfO₂ the precursor is taken up by reacting (O–H* + MoO₂Cl₂ → O–MoO₂Cl* + HCl), at very roughly 10^4 s⁻¹. On HfO₂ the top is approximate, so the rate is rough. Its calculated uptake is within tenfold on the two by all 3 methods. It's over 1 s⁻¹ on both by all 3 methods."}}}